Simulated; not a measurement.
{"formula": "Sr2NiZnGa2", "space_group": "Ibam", "property": "optical response and colour of a metal", "method": {"name": "r²SCAN", "program": "dft", "known_error": "In our tests on 21 metals, its reflectance near 633 nm missed the measured one by 4 percentage points in the median, but by 19 to 28 in copper, TiN and AuAl₂, and in an earlier test by 38 in VN."}, "notes": ["The spectrum is that of independent particles, without local fields or spin–orbit coupling. The free electrons' damping isn't calculated, but taken as 0.1 eV. The transitions between bands are smeared by 0.1 eV, and their lifetimes, which would smooth peaks and dips, are left out.", "A reflectance is a flat surface's at normal incidence, and the colour is that of its mirror reflection in daylight. They and ε are means over polarisations. The film is free-standing and has that mean ε, and the sunlight is AM1.5G. The sphere is far smaller than the wavelength, and a value for a range is a mean over photon energy.", "The lowest plasmon is taken as the first energy at which ε₁ rises through zero with an ε₂ under 2, or under 5 if that zero is sharp. The strongest peak of energy loss can lie far higher. Over 8 eV ε₁ often grazes zero, so the plasmon can be many eV wide, and another zero could have counted. Its energy hasn't been tested against measurement."], "values": {"unscreened_plasma_energy_of_free_electrons_eV": 3.11, "least_unscreened_plasma_energy_over_polarisations_eV": 2.15, "polarisation_of_plasmon_and_onset": "along a", "lowest_plasmon_eV": 11.41, "interband_onset_eV": null, "reflectance_percent": {"450 nm": 49, "550 nm": 54, "633 nm": 59, "650 nm": 59}, "permittivity_at_633_nm": {"ε1": -6.0, "ε2": 15}, "interband_ε2": {"0.5 eV": 63, "0.75 eV": 32, "1 eV": 16, "1.25 eV": 18, "1.5 eV": 23, "2 eV": 14, "3 eV": 7.7, "5 eV": 4.6}, "plasmonic_quality_−ε1/ε2_at_633_nm": 0.4, "colour_CIELAB": {"L*": 79, "a*": 2, "b*": 5, "C*": 6}, "sunlight_absorbed_by_an_opaque_piece_percent": 42, "daylight_through_a_10_nm_film_percent": 35, "width_of_hyperbolic_range_eV": 0.0, "absorption_of_a_small_sphere_in_water_um2_per_um3": {"400 to 700 nm": 25, "700 to 1350 nm": 6.4}, "mean_interband_ε2_from_800_to_2500_nm": 26}, "structure": {"cell": {"a": 6.189, "b": 14.712, "c": 6.191}, "sites": [["Sr", "8j", 0.2427, 0.3403, 0], ["Ni", "4a", 0, 0, 0.25], ["Zn", "4b", 0.5, 0, 0.25], ["Ga", "8j", 0.2264, 0.0862, 0]], "relaxed_in": "r²SCAN", "starting_structure": "a calculated one from the Alexandria database"}, "ground_state": {"method": "r²SCAN", "program": "dft", "energy_above_hull_meV_per_atom": 63, "magnetic_order": "none"}, "notes_on_the_results": {"notes": ["The free electrons' plasma energy is 3.11 eV (3.5 along a, 2.2 along b and 3.5 along c). The plasmon is given for light polarised along a, where the crystal conducts best. That polarisation's ε₁ first rises through zero at 5.07 eV, but with an ε₂ of 4.7 that is too damped to count as a plasmon. With such a loss a zero counts only if its width is under a fifth of its energy, and this one's width is more than that energy. The lowest zero that is sharp, or has little loss, is the plasmon at 11.41 eV.", "Up to 8 eV, the mean ε₂ of the transitions between bands has a local peak of 25 at 1.4 eV. For light polarised along a, the ε₂ of the transitions between bands is already over 1 at 0.3 eV, the lowest energy that is looked at, so no onset is given. A clear window, in which it stays under 1 just above the plasmon, is looked for only where the plasmon lies under 5 eV.", "At 633 nm, depending on the polarisation, it reflects 60% along a, 54% along b and 62% along c, a contrast of 9 points by the unrounded values.", "The absorption of a small sphere of it in water has no strong, clear peak between 0.5 and 5 eV, but rises to 80 μm² per μm³ by 5 eV. The sphere's plasmon needs ε₁ near −3.5 and a small ε₂.", "From 2.46 eV to 3.19 eV, ε₁ is negative for one polarisation and positive for another, and that is the widest of several such stretches. But to count as hyperbolic it has to be larger in size than ε₂ in both, and no such range is 0.05 eV wide. Within that stretch it comes nearest at 2.80 eV, where ε is −4.5 + 7.7i along a, 2.7 + 9.2i along b and −5.0 + 6.9i along c."]}, "run_times": {"this_property": ["r²SCAN single point with independent-particle optics (12 atoms, 200 k-points, 100-point k-mesh for the optics, 186 bands, k·p interpolation between the k-points): 1.8 min on 4 vCPUs (AMD EPYC)."]}}